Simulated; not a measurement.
{"formula": "Li2Co3F8", "space_group": "C2/m", "property": "magnetic ordering temperature, exchange couplings and magnons", "method": {"name": "r²SCAN+U (U = 2.3 eV on Co) fit to collinear orders' energies, with a classical Monte Carlo", "program": "The DFT code and UppASD 6.0.2", "known_error": "On oxides and fluorides with a U it was mostly too low, and came within a quarter of the measured ordering temperature for 7 of 9 in our first test but only 1 of 11 in a second, where it gave 0.1 to 2 times the measured one, and it was far too high for a ferromagnetic iodide."}, "notes": ["These values belong to the calculated collinear order, which may well not be the real one, and another order would have others.", "The couplings are from the energies of collinear orders, with the relaxed crystal held. 26 runs were made, in cells of up to 26 atoms. The k-meshes have 32 to 64 points.", "The model leaves out anisotropy, which can hold a collinear order against a small gain.", "The Curie–Weiss temperature is much rougher than an ordering temperature, and can have the wrong sign where couplings compete.", "A coupling's neighbours are the number of such pairs that an atom of its first site has, on average.", "With the same couplings, quantum spins S would have mean-field and Curie–Weiss temperatures (S + 1)/S times as large as these classical ones.", "With a U the couplings and magnons may still be too strong. Classical spins order too low, which can hide that in the temperature.", "An element's sites are numbered as they come in the structure.", "The remaining notes are on the crystal's structure and ground state.", "In our tests on five chlorides and bromides, the gap in r²SCAN with a U was up to 1.5 eV too narrow. We have tested no fluoride, whose gap may be several eV too narrow.", "r²SCAN+U can choose the wrong magnetic order, or give one to a crystal that really has none."], "caution": "Some of these results are doubtful; see the notes after them.", "values": {"curie_temperature_K": null, "mean_field_temperature_K": null, "curie_weiss_temperature_K": 36, "model_keeps_the_order": false, "magnon_bandwidth_meV": null, "mean_spins_with_what_they_induce_μB": {"Co1": 3.0, "Co2": 3.0}, "chief_couplings": [{"pair": "Co2–Co2", "distance_Å": 2.91, "neighbours": 1, "J_meV": 3.91}, {"pair": "Co2–Co2", "distance_Å": 3.07, "neighbours": 1, "J_meV": 1.8}, {"pair": "Co2–Co2", "distance_Å": 4.78, "neighbours": 2, "J_meV": -0.01}, {"pair": "Co2–Co2", "distance_Å": 5.3, "neighbours": 2, "J_meV": -0.01}, {"pair": "Co2–Co2", "distance_Å": 5.64, "neighbours": 4, "J_meV": 0.01}, {"pair": "Co2–Co2", "distance_Å": 5.98, "neighbours": 2, "J_meV": -0.08}, {"pair": "Co2–Co2", "distance_Å": 6.04, "neighbours": 2, "J_meV": -0.03}, {"pair": "Co2–Co2", "distance_Å": 6.12, "neighbours": 2, "J_meV": -0.06}, {"pair": "Co2–Co2", "distance_Å": 6.58, "neighbours": 2, "J_meV": -0.05}, {"pair": "Co1–Co2", "distance_Å": 3.06, "neighbours": 4, "J_meV": 2.22}, {"pair": "Co1–Co2", "distance_Å": 5.18, "neighbours": 4, "J_meV": 0.0}, {"pair": "Co1–Co2", "distance_Å": 5.31, "neighbours": 4, "J_meV": -0.05}, {"pair": "Co1–Co2", "distance_Å": 5.98, "neighbours": 4, "J_meV": -0.01}, {"pair": "Co1–Co1", "distance_Å": 5.64, "neighbours": 4, "J_meV": 0.02}, {"pair": "Co1–Co1", "distance_Å": 5.98, "neighbours": 2, "J_meV": -0.03}]}, "structure": {"cell": {"a": 9.558, "b": 5.981, "c": 5.296, "beta": 98.62}, "sites": [["Li", "4i", 0.3025, 0, 0.9373], ["Co", "2a", 0, 0, 0], ["Co", "4h", 0, 0.2563, 0.5], ["F", "4i", 0.1072, 0, 0.3588], ["F", "4i", 0.393, 0, 0.6482], ["F", "8j", 0.1235, 0.2334, 0.8582]], "relaxed_in": "r²SCAN+U (U = 2.3 eV on Co)", "starting_structure": "a calculated one from the Alexandria database"}, "ground_state": {"method": "r²SCAN+U", "program": "dft", "energy_above_hull_meV_per_atom": 60, "magnetic_order": "ferromagnetic", "kind_of_order_is_decided_in_this_method": false}, "notes_on_the_results": {"notes": ["They are fitted to E = −Σ J e·e over pairs of unit vectors, so a positive J favours parallel spins. There are 16 couplings, out to 6.6 Å, which take in those of longer bonds. Of the couplings, 1 is too small to tell from none, and taken as none. The fit misses the energies by 0.00 meV per spin, where those energies span 8.5 meV per spin. One of the orders lies 0.20 meV per spin below the calculated order.", "All of one atom's couplings add up to: Co1 +8.63, Co2 +9.58 meV.", "Cooled in UppASD, the model ends in another collinear order, 0.20 meV per spin below this order. That gain is 4.2% of the cooled state's energy. In that state the Co1–Co2 pairs at 5.31 Å that are parallel in this order have a mean cosine of −1.00, and the Co2–Co2 pairs at 6.58 Å that are parallel in this order have a mean cosine of −1.00.", "In a classical Monte Carlo (UppASD) the cooled state orders at 19 K, against 37 K in mean field. Since that state isn't the collinear order that was calculated, neither of its temperatures is given as a value.", "The remaining notes are on the crystal's structure and ground state.", "The magnetic order is undecided, since the lowest states are too close to rank with confidence."]}, "run_times": {"this_property": ["r²SCAN+U single point, 23 runs (26 atoms, spin-polarised): from 9 s (36 k-points) to 47 s (32 k-points) on 16 vCPUs (Intel Xeon), summing to 7.8 min.", "r²SCAN+U single point, 3 runs (13 atoms, 64 k-points, spin-polarised): 12 to 26 s each on 4 vCPUs (Intel Xeon), summing to 55 s.", "UppASD, classical Heisenberg Monte Carlo temperature scan with the model's ground state (3 spins and 37 couplings per cell, supercells of some thousands of spins): 27 s on 16 vCPUs (Intel Xeon).", "Together these used 2.2 vCPU-hours."]}}